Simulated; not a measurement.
{"subject": "Diffusion of one Al adatom on Ir(111) under 3% of biaxial tension", "series": ["Adatoms on Ir(111) under 3% of biaxial tension, in which the adatom changes", "Al adatoms on Ir(111), under strain, in which the biaxial strain changes"], "substrate": "The cell has Ir₆₄ and one adatom, in 11.17 × 11.17 Å at 60°, and is 22.1 Å high. It was cut from the fcc crystal (a = 3.834 Å in r²SCAN+rVV10), with close-packed rows along x, and its lowest 32 atoms are held. The clean slab was relaxed in each semilocal method, also from one random shake, which found nothing lower by over 0.02 eV. No other reconstruction was tried, whatever the real face does.", "method": {"r²SCAN+rVV10": "Plane-wave PAW in the DFT code, with a cutoff of 570 eV (the middle of a smooth one), 3 × 3 k-points centred on Γ, Gaussian smearing of 0.15 eV extrapolated to zero, and a dipole correction. Sites and saddles were run without spin, unless a test of each found a lower magnetic state. Each site and saddle is converged to 0.03 eV/Å on DFT's own forces, and each saddle's DFT curvature along its path is negative or nearly zero, unless a doubt says otherwise. Forces had an SCF tolerance of 1e-6 eV an atom, which is looser than the default. Each energy had the default, and the program's search for lower electronic states.", "PBEsol": "Converged in the same way at its own lattice constant (-0.1%), with a cutoff of 420 eV. Its points began at r²SCAN+rVV10's, and it had no search of its own for other sites or paths.", "RPBE": "Converged in the same way at its own lattice constant (+1.4%), with a cutoff of 420 eV. Its points began at r²SCAN+rVV10's, and it had no search of its own for other sites or paths.", "search": "The learned potential PET-MAD-S v1.6.0, corrected to this case's 10 r²SCAN+rVV10 points, proposed the structures. From 6 unlike places it found 2 sites and traced 2 paths between sites, and 4 exchanges with one surface atom, of which DFT followed the lowest if it came within about 0.6 eV of the hops. Every energy here is DFT's, but which sites a saddle joins, and the stability of each point in other directions, rest on that corrected potential. An exchange that DFT didn't follow can still end far below the adatom's lowest site.", "left_out": "The energies have no zero-point or thermal part, and no spin–orbit coupling. The cell is neutral, and the surface has no defects but those named."}, "known_errors": ["No measurement on a strained, capped, alloyed or partly covered metal was compared. Against 87 measured barriers on flat faces, mostly of metals, r²SCAN+rVV10's median error is 26% (0.08 eV), more often too high than too low, which misses our mark of 20%. Between cases that share an adatom or a substrate and differ by over 0.1 eV, it has the right order in 169 of 186 pairs, with a mean error of 47% of the mean difference. The measurements have errors too, and those of different laboratories sometimes differ severalfold. On the 67 that all three have, the median errors are 25% in r²SCAN+rVV10, 26% in PBEsol and 19% in RPBE.", "Against 26 measured adsorption energies of metal atoms, nearly all on metals, r²SCAN+rVV10's median error is 26% (0.53 eV; always guessing the measured median gives 15%), and it binds too strongly in 21. That misses our mark of 10%.", "A harder search from other starts, begun on another potential, was made for 24 random cases of this sort. It changed none of 31 barriers by over 0.03 eV, and 2 more had a value in only one of the searches. Rearranged structures are only met by chance, and it met one over 0.1 eV below the usual search's lowest in 1 of those cases. In one its lowest site was 1.6 eV (20%) higher.", "In 15 random cases on flat metals, two more layers with a finer k-mesh and more vacuum changed barriers by a mean of 0.01 eV (2% of their mean size) and at most 0.03 eV, and adsorption energies by a mean of 0.04 eV (1% or less of their mean size) and at most 0.14 eV. In 1 case the larger cell gave no barrier. In one more the two cells' lowest sites were unlike structures, 2.8 eV apart.", "In 11 random cases on flat metals, a wider cell changed barriers by a mean of 0.01 eV (3% of their mean size) and at most 0.07 eV, and adsorption energies by a mean of 0.04 eV (1% of their mean size) and at most 0.11 eV. In one more the two cells' lowest sites were unlike structures, 1.1 eV apart."], "meanings": "An adsorption energy is from the clean slab and the free atom, and is negative where the atom binds. A barrier for hopping is the highest saddle on the lowest route that was found from the adatom's lowest site to a copy of it, less that site's energy. A structure counts as rearranged, and not as a site, if an atom of the slab has left its place, or if the adatom lies over 2 Å below where it would touch the slab from above (by covalent radii).", "doubts": ["Some of these results are doubtful; see the notes after them."], "energies_eV": {"barrier for hopping, in the easiest direction": {"r²SCAN+rVV10": 0.363, "PBEsol": 0.334, "RPBE": 0.321}, "adsorption energy": {"r²SCAN+rVV10": -5.126, "PBEsol": -5.041, "RPBE": -4.278}}, "agreement_between_methods": ["The barrier for hopping spans 0.042 eV among these 3 methods, or 12% of their mean size.", "The adsorption energy spans 0.848 eV among these 3 methods, or 18% of their mean size.", "They agree on the sign of each energy that more than one of them gives."], "rates_per_second": {"about": "At 25, 100, 250 and 400 °C, for crossing one copy of that saddle from the site that its barrier counts from, by transition-state theory with no tunnelling or recrossing. Every method takes r²SCAN+rVV10's prefactors, which treat the adatom alone, on a held slab, as a quantum harmonic oscillator. The prefactors haven't been checked against measurements, and an error of 0.1 eV in a barrier changes a rate 49-fold at 25 °C and 5.6-fold at 400 °C.", "hopping, in the easiest direction": {"prefactor": "5.4e12, 5.4e12, 5.3e12, 5.3e12 (from vibrations of 6.6, 6.6 and 9.9 THz at the site, and 8.3 and 9.8 THz across the saddle)", "r²SCAN+rVV10": "4.0e6, 6.7e7, 1.7e9, 1.0e10", "PBEsol": "1.2e7, 1.7e8, 3.2e9, 1.7e10", "RPBE": "2.0e7, 2.5e8, 4.3e9, 2.1e10", "fastest_over_slowest": "5.1, 3.7, 2.5, 2.1"}}, "routes_in_r²SCAN+rVV10": {"barrier for hopping, in the easiest direction": "Routes of this height span the whole plane. On the corrected potential one of them has 2 moves, of 1.6 and 1.6 Å, and advances by (1.4, -2.4) Å."}, "sites_and_saddles_in_r²SCAN+rVV10": {"lowest site": {"place": "an hcp hollow (above an atom of the second layer)", "nearest_neighbours_A": "3 Ir at 2.42", "height_over_the_clean_slab's_outermost_atom_A": 1.7, "most_displaced_atom_of_the_slab": "Ir, by 0.16 Å", "adatom's_Bader_charge_e": 1.54, "adatom's_Hirshfeld_moment_muB": 0.0, "change_in_the_work_function_eV": -0.46, "atoms_around_the_adatom_A": "Al 0.00 0.00 0.00; Ir 1.53 0.88 -1.65; Ir -1.53 0.88 -1.65; Ir 0.00 -1.77 -1.65; Ir 0.00 3.26 -1.69; Ir -2.82 -1.63 -1.69; Ir 2.82 -1.63 -1.69; Ir 0.00 0.00 -3.80"}, "saddle of the hop": {"energy_over_the_lowest_site_eV": 0.363, "place": "a bridge", "nearest_neighbours_A": "2 Ir at 2.36", "height_over_the_clean_slab's_outermost_atom_A": 1.79, "most_displaced_atom_of_the_slab": "Ir, by 0.18 Å", "adatom's_Bader_charge_e": 1.41, "adatom's_Hirshfeld_moment_muB": 0.0, "change_in_the_work_function_eV": -0.49, "adatom's_rough_share_of_the_motion_along_the_path": 0.95, "atoms_around_the_adatom_A": "Al 0.00 0.00 0.00; Ir 1.57 -0.13 -1.76; Ir -1.57 -0.13 -1.76; Ir 0.00 2.25 -1.74; Ir 0.00 -2.61 -1.76; Ir 0.00 -0.96 -3.91; Ir 2.82 2.28 -1.79; Ir -2.82 2.28 -1.79"}, "other site 1": {"energy_over_the_lowest_site_eV": 0.245, "place": "an fcc hollow (above no atom of the second layer)", "nearest_neighbours_A": "3 Ir at 2.43", "height_over_the_clean_slab's_outermost_atom_A": 1.8, "most_displaced_atom_of_the_slab": "Ir, by 0.10 Å", "adatom's_Bader_charge_e": 1.49, "adatom's_Hirshfeld_moment_muB": 0.0, "change_in_the_work_function_eV": -0.49, "atoms_around_the_adatom_A": "Al 0.00 0.00 0.00; Ir -1.47 -0.85 -1.75; Ir 0.00 1.70 -1.75; Ir 1.47 -0.85 -1.75; Ir -2.82 1.63 -1.79; Ir 0.00 -3.26 -1.79; Ir 2.82 1.63 -1.79"}}, "clean_surface": {"work_function_eV": {"r²SCAN+rVV10": 5.58, "PBEsol": 5.58, "RPBE": 5.31}, "top_layer's_d_band_centre_from_the_Fermi_level_eV": {"r²SCAN+rVV10": {"Ir": -2.11}}}, "free_atom": {"moment_muB": {"r²SCAN+rVV10": 1.0, "PBEsol": 1.0, "RPBE": 1.0}}, "notes_on_the_results": {"doubts": ["For the lowest site, saddle of the hop, other site 1 and clean slab, the program warned in r²SCAN+rVV10 that it couldn't rule out a lower magnetic state."]}, "run_times": ["r²SCAN+rVV10 relaxation of a bulk metal in the DFT code (1 atoms): 12 s on 8 vCPUs (AMD EPYC).", "r²SCAN+rVV10 relaxation of a clean slab (64 atoms): 1,536 s on 16 vCPUs (AMD EPYC).", "search for sites and paths on the learned potential PET-MAD-S v1.6.0 (65 atoms): 180 s on 8 vCPUs (Intel Xeon).", "r²SCAN+rVV10 single points that steer the search in the DFT code (65 atoms): 24 s on one H100.", "search for sites and paths on the learned potential PET-MAD-S v1.6.0, corrected to the DFT points so far, 3 runs (65 atoms): 93 to 189 s each on 8 vCPUs (AMD EPYC, Intel Xeon).", "r²SCAN+rVV10 points that settle a minimum, and its search for lower states, in the DFT code, 2 runs (65 atoms): 79 to 110 s each on one H100.", "r²SCAN+rVV10 points that settle a saddle, and its search for lower states, in the DFT code (65 atoms): 78 s on one H100.", "r²SCAN+rVV10 single point of a clean slab, with the search for lower states, in the DFT code (64 atoms): 1,918 s on 16 vCPUs (AMD EPYC).", "r²SCAN+rVV10 states of a free atom in the DFT code (1 atoms): 332 s on 8 vCPUs (AMD EPYC).", "r²SCAN+rVV10 single points for the adatom's vibrations in the DFT code, 2 runs (65 atoms): 25 to 30 s each on one H100.", "PBEsol relaxation of a bulk metal in the DFT code (1 atoms): 8 s on 8 vCPUs (AMD EPYC).", "PBEsol relaxation of a clean slab, 2 runs (64 atoms): 31 to 335 s each on 16 vCPUs (AMD EPYC).", "PBEsol single point of a clean slab, with the search for lower states, in the DFT code (64 atoms): 379 s on 16 vCPUs (AMD EPYC).", "PBEsol states of a free atom in the DFT code (1 atoms): 65 s on 8 vCPUs (AMD EPYC).", "PBEsol points that settle a minimum, and its search for lower states, in the DFT code, 2 runs (65 atoms): 26 to 30 s each on one H100.", "PBEsol points that settle a saddle, and its search for lower states, in the DFT code (65 atoms): 47 s on one H100.", "RPBE relaxation of a bulk metal in the DFT code (1 atoms): 9 s on 8 vCPUs (AMD EPYC).", "RPBE relaxation of a clean slab, 2 runs (64 atoms): 33 to 1,202 s each on 16 vCPUs (AMD EPYC, Intel Xeon).", "RPBE single point of a clean slab, with the search for lower states, in the DFT code (64 atoms): 307 s on 16 vCPUs (AMD EPYC).", "RPBE states of a free atom in the DFT code (1 atoms): 41 s on 8 vCPUs (AMD EPYC).", "RPBE points that settle a minimum, and its search for lower states, in the DFT code, 2 runs (65 atoms): 31 to 41 s each on one H100.", "RPBE points that settle a saddle, and its search for lower states, in the DFT code (65 atoms): 37 s on one H100."]}